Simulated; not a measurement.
{"material": "NbGe₂ on H-terminated diamond(001)", "family": "contacts to diamond", "design": {"semiconductor": "diamond", "face": "(001)", "contact": "NbGe2", "termination": "H"}, "name": "NbGe₂ on H-terminated diamond(001)", "semiconductor": "diamond", "semiconductor_face": "(001)", "contact": "NbGe2", "contact_structure": "CrSi₂ type", "contact_space_group": "P6_222", "spin": "none, so any magnetic order is left out", "terminating_element": "H", "segregated_element": null, "method": "Periodic cells of alternating semiconductor and contact, each with two interfaces and its own orientation of the contact, which takes the strain. The learned potential PET-MAD chose each cell's endings and arrangement. Our DFT code then relaxed all but the semiconductor's middle in r²SCAN (PAW, 480 eV). The shape in which the cell was searched couldn't hold the diamond's dimers in straight rows, so after its relaxation it was doubled, its dimers were aligned, and the potential and then r²SCAN relaxed it again, on the same k-points. A barrier joins r²SCAN's Fermi level to the bulk's HSE06 band edges through the electrostatic potential in that middle, with spin–orbit coupling in the valence edge. It and the interface energy are means of the cell's two interfaces. The interface energy is against the bulk semiconductor and the strained contact, whose strain energy is the learned potential's, at the chemical potentials given, which are in the middle of any range that is left free, and against the pure element for any added atoms. That with no reservoir has each cell at the potentials that favour it least, of those that the two crystals allow. A relaxation has settled once its forces are under 0.12 eV/Å and the next step promises under 0.03 eV, or once they are under 0.35 eV/Å and two steps have gained under 0.03 eV.", "check_against_measurements": {"summary": "This method failed its comparison with measurements on such contacts. Against published hole barriers of 38 contacts on bare or terminated diamond, it was 0.62 eV off (root mean square), and 0.31 eV too high on average. The difference between two contacts or terminations was 0.66 eV off, which ties with the 0.67 eV of predicting none. Compounds and interface energies are unchecked. That comparison came before terminated faces were made to keep their order, and a rerun of most of those cases was no better. The calculated gap is 5.30 eV, against a measured 5.47 (as quoted by Baumann and Nemanich, Journal of Applied Physics 83, 2072, 1998). So these values are this method's, and aren't known to be a real contact's.", "properties": {}}, "notes": ["with one cell, the barrier is that of the arrangement found, and another search could give a different one", "every interface is clean and at 0 K; the search lets the outer 3 to 4 Å of each crystal mix, which for a reactive metal can take up most or all of the contact, as that may be only 11 Å thick", "the search is short and can miss the lowest arrangement, and the barriers have no image lowering or band bending", "the k-mesh is shifted to leave out the zone's centre, so states at a band's very edge aren't sampled; a negative barrier means that the Fermi level lies in the band, and its size is rough", "VASP supplied the band edges' small steps from the k-mesh to the true extrema, and the spin–orbit shift", "each face has one terminating atom for each of its outer atoms, and the search favoured arrangements that keep that layer on it under the contact"], "caution": "Some of these results are doubtful; see the notes after them.", "electron_barrier_eV": 5.01, "hole_barrier_eV": 0.28, "hse06_band_gap_eV": 5.3, "interface_energy_J_per_m2": 1.59, "interface_energy_with_no_reservoir_J_per_m2": 1.64, "values_are": "means over the cells", "cells_without_a_result": 0, "barrier_standard_error_eV": 0.14, "barrier_standard_error_is": "from the 0.14 eV by which such a contact's cells usually scatter", "chemical_potentials_against_the_elements_eV": {"C": 0.0, "Nb": -0.49, "Ge": -0.25}, "cells": [{"contact_face": "(10-11)", "contact_strains_percent": [1.1, -6.0], "area_angstrom2": 76.1, "formula": "C216H24Ge38Nb18", "electron_barrier_eV": 5.01, "hole_barrier_eV": 0.28, "interface_energy_J_per_m2": 1.59, "k_mesh": [6, 2, 1], "largest_force_eV_per_angstrom": 0.271, "relaxation_settled": true, "thickest_mixed_layer_angstrom": 0.0, "contact_atoms": 56, "contact_atoms_over_3.6_angstrom_from_the_semiconductors": 56, "structure_from_the_learned_potential": {"lattice_angstrom": [[-5.035, 0.0, 0.0], [-5.035, -15.106, 0.0], [1.188, -1.215, 33.209]], "species": ["Ge", "Ge", "Nb", "Nb", "Nb", "Ge", "Ge", "Ge", "H", "H", "H", "H", "H", "H", "C", "C", "C", "C", "C", "C", "C", "C", "C", "C", "C", "C", "C", "C", "C", "C", "C", "C", "C", "C", "C", "C", "C", "C", "C", "C", "C", "C", "C", "C", "C", "C", "C", "C", "C", "C", "C", "C", "C", "C", "C", "C", "C", "C", "C", "C", "C", "C", "C", "C", "C", "C", "C", "C", "C", "C", "C", "C", "C", "C", "C", "C", "C", "C", "C", "C", "C", "C", "C", "C", "C", "C", "C", "C", "C", "C", "C", "C", "C", "C", "C", "C", "C", "C", "C", "C", "C", "C", "C", "C", "C", "C", "C", "C", "C", "C", "C", "C", "C", "C", "C", "C", "C", "C", "C", "C", "C", "C", "H", "H", "H", "H", "H", "H", "Ge", "Ge", "Ge", "Ge", "Nb", "Nb", "Ge", "Nb", "Ge", "Ge", "Ge", "Ge", "Ge", "Nb", "Nb", "Nb", "Ge", "Ge", "Ge", "Ge", "Ge", "Ge", "Nb", "Nb", "Nb", "Ge", "Ge", "Ge", "H", "H", "H", "H", "H", "H", "C", "C", "C", "C", "C", "C", "C", "C", "C", "C", "C", "C", "C", "C", "C", "C", "C", "C", "C", "C", "C", "C", "C", "C", "C", "C", "C", "C", "C", "C", "C", "C", "C", "C", "C", "C", "C", "C", "C", "C", "C", "C", "C", "C", "C", "C", "C", "C", "C", "C", "C", "C", "C", "C", "C", "C", "C", "C", "C", "C", "C", "C", "C", "C", "C", "C", "C", "C", "C", "C", "C", "C", "C", "C", "C", "C", "C", "C", "C", "C", "C", "C", "C", "C", "C", "C", "C", "C", "C", "C", "C", "C", "C", "C", "C", "C", "C", "C", "C", "C", "C", "C", "C", "C", "C", "C", "C", "C", "H", "H", "H", "H", "H", "H", "Ge", "Ge", "Ge", "Ge", "Nb", "Nb", "Ge", "Nb", "Ge", "Ge", "Ge", "Ge", "Ge", "Nb", "Nb", "Nb", "Ge", "Ge", "Ge", "Ge"], "cartesian_positions_angstrom": [[-5.842, -4.695, -13.275], [-4.761, -1.873, -12.993], [-7.184, -6.883, -12.928], [-3.377, -3.93, -12.244], [-2.195, -1.132, -11.77], [-4.365, -6.188, -11.399], [-5.94, -3.498, -10.887], [-4.665, -1.246, -10.567], [-2.535, -5.038, -8.055], [-5.018, -5.03, -8.051], [0.027, -0.008, -8.052], [-2.531, -0.002, -8.051], [-2.538, -2.52, -8.054], [-5.006, -2.525, -8.056], [-2.966, -5.039, -7.053], [-4.577, -7.556, -7.052], [-4.589, -5.041, -7.047], [-2.958, -7.554, -7.05], [-2.959, -2.518, -7.048], [-4.582, -2.523, -7.049], [-2.612, -3.778, -6.24], [-2.606, -6.294, -6.24], [-2.606, -1.265, -6.232], [-4.937, -6.302, -6.236], [-4.942, -3.777, -6.24], [-4.937, -1.26, -6.246], [-3.777, -1.256, -5.254], [-3.777, -3.78, -5.254], [-6.292, -6.296, -5.425], [-3.77, -6.3, -5.25], [-6.295, -3.771, -5.43], [-1.247, -1.265, -5.43], [-3.776, -2.518, -4.405], [-3.776, 0.004, -4.398], [-3.775, -5.041, -4.398], [-3.776, -7.553, -4.407], [-6.295, -5.032, -4.506], [-1.259, -2.518, -4.502], [-5.036, -5.036, -3.561], [-5.036, -2.518, -3.561], [-2.518, -5.036, -3.561], [-2.518, -2.518, -3.561], [-2.518, 0.0, -3.561], [0.0, 0.0, -3.561], [-5.036, -3.777, -2.67], [-5.036, -1.259, -2.67], [-2.518, -3.777, -2.67], [-2.518, -1.259, -2.67], [-5.036, -6.294, -2.67], [-2.518, -6.294, -2.67], [-3.777, -6.294, -1.78], [-3.777, -3.777, -1.78], [-6.294, -6.294, -1.78], [-6.294, -3.777, -1.78], [-1.259, -1.259, -1.78], [-3.777, -1.259, -1.78], [-3.777, -5.036, -0.89], [-3.777, -2.518, -0.89], [-6.294, -5.036, -0.89], [-1.259, -2.518, -0.89], [-1.259, 0.0, -0.89], [-3.777, 0.0, -0.89], [-2.518, -7.553, 0.0], [-2.518, -5.036, 0.0], [-5.036, -7.553, 0.0], [-5.036, -5.036, 0.0], [-5.036, -2.518, 0.0], [-2.518, -2.518, 0.0], [-2.518, -6.294, 0.89], [-2.518, -3.777, 0.89], [-5.036, -6.294, 0.89], [-5.036, -3.777, 0.89], [-5.036, -1.259, 0.89], [-2.518, -1.259, 0.89], [-3.777, -1.259, 1.78], [-6.294, -6.294, 1.78], [-1.259, -1.259, 1.78], [-3.777, -6.294, 1.78], [-3.777, -3.777, 1.78], [-1.259, -3.777, 1.78], [-6.294, -7.553, 2.67], [-6.294, -5.036, 2.67], [-3.777, -7.553, 2.67], [-3.777, -5.036, 2.67], [-3.777, -2.518, 2.67], [-1.259, -2.518, 2.67], [-2.518, -2.518, 3.561], [-5.036, -7.553, 3.561], [-5.036, -2.518, 3.561], [-2.518, -7.553, 3.561], [-2.518, -5.036, 3.561], [-5.036, -5.036, 3.561], [-5.045, -1.259, 4.453], [-2.503, -3.777, 4.448], [-5.046, -3.778, 4.447], [-5.049, -6.295, 4.453], [-2.506, -6.294, 4.453], [-2.515, -1.259, 4.452], [-3.778, -6.292, 5.296], [-3.775, -3.774, 5.293], [-1.263, -1.259, 5.385], [-6.292, -3.783, 5.384], [-3.78, -1.26, 5.291], [-6.296, -6.294, 5.386], [-1.263, 0.004, 6.313], [-3.775, -5.03, 6.147], [-3.779, -2.521, 6.138], [-1.263, -2.524, 6.312], [-6.296, -7.554, 6.318], [-6.296, -5.034, 6.318], [-4.946, -7.551, 7.134], [-2.615, -2.519, 7.124], [-4.946, -2.516, 7.123], [-4.943, -5.036, 7.132], [0.088, 0.002, 7.125], [-2.613, -5.037, 7.135], [-2.97, -3.777, 7.946], [-2.975, -1.261, 7.936], [-2.97, -6.297, 7.942], [-4.584, -6.294, 7.94], [-4.594, -3.776, 7.946], [0.444, -1.258, 7.939], [-2.538, -3.776, 8.948], [-2.526, -6.295, 8.939], [-5.03, -6.292, 8.937], [-2.552, -1.251, 8.94], [-5.02, -3.778, 8.952], [-5.012, -1.25, 8.945], [-3.713, -0.316, 11.672], [-5.976, -5.308, 11.737], [-2.101, -2.648, 12.188], [-3.482, -7.314, 12.801], [-3.517, -4.753, 13.036], [-4.703, -1.916, 13.61], [-6.051, -4.072, 14.108], [-6.029, -6.632, 14.23], [-2.159, -1.255, 14.689], [-3.499, -5.939, 15.361], [-3.481, -3.375, 15.454], [-4.707, -0.504, 16.036], [-6.045, -5.198, 16.588], [-0.996, -2.629, 16.655], [-4.718, -7.331, 17.261], [-3.528, -4.498, 17.877], [-3.525, -1.909, 17.885], [-2.156, -6.602, 18.519], [-5.988, -3.769, 19.063], [-0.969, -1.171, 19.145], [-8.359, -12.249, -13.268], [-7.28, -9.426, -12.986], [-9.701, -14.438, -12.927], [-5.894, -11.482, -12.241], [-4.712, -8.684, -11.771], [-6.873, -13.744, -11.389], [-8.448, -11.039, -10.888], [-7.184, -8.786, -10.561], [-5.017, -12.581, -8.052], [-7.565, -12.579, -8.056], [-2.528, -7.562, -8.055], [-5.008, -7.563, -8.055], [-5.011, -10.07, -8.052], [-7.555, -10.076, -8.051], [-4.582, -12.589, -7.051], [-7.988, -15.106, -7.046], [-7.997, -12.588, -7.053], [-4.574, -15.106, -7.049], [-4.574, -10.074, -7.051], [-7.994, -10.069, -7.05], [-4.938, -11.33, -6.239], [-4.936, -13.852, -6.24], [-4.939, -8.814, -6.243], [-7.641, -13.843, -6.237], [-7.64, -11.33, -6.242], [-7.638, -8.81, -6.237], [-6.287, -8.812, -5.426], [-6.29, -11.329, -5.428], [-8.807, -13.842, -5.25], [-6.287, -13.849, -5.426], [-8.805, -11.331, -5.252], [-3.774, -8.811, -5.252], [-6.296, -10.071, -4.494], [-6.295, -7.556, -4.497], [-6.295, -12.587, -4.5], [-6.294, -15.111, -4.504], [-8.812, -12.59, -4.407], [-3.776, -10.07, -4.4], [-7.553, -12.589, -3.561], [-7.553, -10.071, -3.561], [-5.035, -12.589, -3.561], [-5.035, -10.071, -3.561], [-5.035, -7.553, -3.561], [-2.518, -7.553, -3.561], [-7.553, -11.33, -2.67], [-7.553, -8.812, -2.67], [-5.035, -11.33, -2.67], [-5.035, -8.812, -2.67], [-7.553, -13.848, -2.67], [-5.035, -13.848, -2.67], [-6.294, -13.848, -1.78], [-6.294, -11.33, -1.78], [-8.812, -13.848, -1.78], [-8.812, -11.33, -1.78], [-3.777, -8.812, -1.78], [-6.294, -8.812, -1.78], [-6.294, -12.589, -0.89], [-6.294, -10.071, -0.89], [-8.812, -12.589, -0.89], [-3.777, -10.071, -0.89], [-3.777, -7.553, -0.89], [-6.294, -7.553, -0.89], [-5.035, -15.106, 0.0], [-5.035, -12.589, 0.0], [-7.553, -15.106, 0.0], [-7.553, -12.589, 0.0], [-7.553, -10.071, 0.0], [-5.035, -10.071, 0.0], [-5.035, -13.848, 0.89], [-5.035, -11.33, 0.89], [-7.553, -13.848, 0.89], [-7.553, -11.33, 0.89], [-7.553, -8.812, 0.89], [-5.035, -8.812, 0.89], [-6.294, -8.812, 1.78], [-8.812, -13.848, 1.78], [-3.777, -8.812, 1.78], [-6.294, -13.848, 1.78], [-6.294, -11.33, 1.78], [-3.777, -11.33, 1.78], [-8.812, -15.106, 2.67], [-8.812, -12.589, 2.67], [-6.294, -15.106, 2.67], [-6.294, -12.589, 2.67], [-6.294, -10.071, 2.67], [-3.777, -10.071, 2.67], [-5.035, -10.071, 3.561], [-7.553, -15.106, 3.561], [-7.553, -10.071, 3.561], [-5.035, -15.106, 3.561], [-5.035, -12.589, 3.561], [-7.553, -12.589, 3.561], [-7.538, -8.812, 4.446], [-5.046, -11.329, 4.454], [-7.55, -11.33, 4.453], [-7.547, -13.848, 4.438], [-5.041, -13.848, 4.44], [-5.046, -8.811, 4.448], [-6.295, -13.848, 5.378], [-6.298, -11.328, 5.389], [-3.774, -8.811, 5.292], [-8.816, -11.324, 5.293], [-6.293, -8.805, 5.383], [-8.812, -13.847, 5.295], [-3.782, -7.554, 6.146], [-6.304, -12.593, 6.314], [-6.3, -10.061, 6.313], [-3.78, -10.06, 6.139], [-8.818, -15.107, 6.142], [-8.818, -12.587, 6.143], [-7.654, -15.106, 7.123], [-4.947, -10.07, 7.122], [-7.65, -10.07, 7.128], [-7.657, -12.59, 7.128], [-2.615, -7.554, 7.131], [-4.95, -12.592, 7.124], [-4.593, -11.33, 7.935], [-4.591, -8.812, 7.944], [-4.593, -13.848, 7.939], [-8.014, -13.849, 7.936], [-8.013, -11.329, 7.94], [-2.968, -8.811, 7.951], [-5.014, -11.334, 8.94], [-5.006, -13.846, 8.949], [-7.6, -13.847, 8.946], [-5.02, -8.808, 8.948], [-7.593, -11.34, 8.946], [-7.58, -8.811, 8.958], [-6.228, -7.879, 11.657], [-8.49, -12.865, 11.747], [-4.623, -10.201, 12.192], [-6.002, -14.868, 12.819], [-6.032, -12.309, 13.04], [-7.222, -9.468, 13.608], [-8.566, -11.626, 14.11], [-8.545, -14.185, 14.241], [-4.674, -8.806, 14.684], [-6.014, -13.489, 15.369], [-5.997, -10.924, 15.455], [-7.222, -8.057, 16.032], [-8.562, -12.75, 16.593], [-3.514, -10.18, 16.655], [-7.236, -14.884, 17.265], [-6.046, -12.051, 17.879], [-6.043, -9.462, 17.886], [-4.673, -14.154, 18.523], [-8.505, -11.322, 19.064], [-3.488, -8.725, 19.143]]}, "structure_relaxed_in_r2scan": {"lattice_angstrom": [[-5.035, 0.0, 0.0], [-5.035, -15.106, 0.0], [1.125, -1.23, 33.274]], "species": ["Ge", "Ge", "Nb", "Nb", "Nb", "Ge", "Ge", "Ge", "H", "H", "H", "H", "H", "H", "C", "C", "C", "C", "C", "C", "C", "C", "C", "C", "C", "C", "C", "C", "C", "C", "C", "C", "C", "C", "C", "C", "C", "C", "C", "C", "C", "C", "C", "C", "C", "C", "C", "C", "C", "C", "C", "C", "C", "C", "C", "C", "C", "C", "C", "C", "C", "C", "C", "C", "C", "C", "C", "C", "C", "C", "C", "C", "C", "C", "C", "C", "C", "C", "C", "C", "C", "C", "C", "C", "C", "C", "C", "C", "C", "C", "C", "C", "C", "C", "C", "C", "C", "C", "C", "C", "C", "C", "C", "C", "C", "C", "C", "C", "C", "C", "C", "C", "C", "C", "C", "C", "C", "C", "C", "C", "C", "C", "H", "H", "H", "H", "H", "H", "Ge", "Ge", "Ge", "Ge", "Nb", "Nb", "Ge", "Nb", "Ge", "Ge", "Ge", "Ge", "Ge", "Nb", "Nb", "Nb", "Ge", "Ge", "Ge", "Ge", "Ge", "Ge", "Nb", "Nb", "Nb", "Ge", "Ge", "Ge", "H", "H", "H", "H", "H", "H", "C", "C", "C", "C", "C", "C", "C", "C", "C", "C", "C", "C", "C", "C", "C", "C", "C", "C", "C", "C", "C", "C", "C", "C", "C", "C", "C", "C", "C", "C", "C", "C", "C", "C", "C", "C", "C", "C", "C", "C", "C", "C", "C", "C", "C", "C", "C", "C", "C", "C", "C", "C", "C", "C", "C", "C", "C", "C", "C", "C", "C", "C", "C", "C", "C", "C", "C", "C", "C", "C", "C", "C", "C", "C", "C", "C", "C", "C", "C", "C", "C", "C", "C", "C", "C", "C", "C", "C", "C", "C", "C", "C", "C", "C", "C", "C", "C", "C", "C", "C", "C", "C", "C", "C", "C", "C", "C", "C", "H", "H", "H", "H", "H", "H", "Ge", "Ge", "Ge", "Ge", "Nb", "Nb", "Ge", "Nb", "Ge", "Ge", "Ge", "Ge", "Ge", "Nb", "Nb", "Nb", "Ge", "Ge", "Ge", "Ge"], "cartesian_positions_angstrom": [[-5.83, -4.727, -13.407], [-4.79, -1.913, -13.007], [-7.112, -6.888, -12.922], [-3.333, -3.951, -12.331], [-2.251, -1.138, -11.772], [-4.38, -6.186, -11.508], [-5.943, -3.518, -11.031], [-4.725, -1.192, -10.598], [-2.534, -5.038, -8.06], [-5.01, -5.032, -8.056], [0.01, 0.006, -8.056], [-2.547, -0.002, -8.056], [-2.544, -2.519, -8.061], [-5.021, -2.521, -8.054], [-2.963, -5.038, -7.055], [-4.586, -7.554, -7.048], [-4.584, -5.034, -7.05], [-2.964, -7.554, -7.053], [-2.968, -2.518, -7.053], [-4.59, -2.518, -7.049], [-2.608, -3.778, -6.244], [-2.606, -6.296, -6.243], [-2.608, -1.26, -6.243], [-4.946, -6.292, -6.242], [-4.946, -3.776, -6.24], [-4.946, -1.259, -6.242], [-3.776, -1.258, -5.253], [-3.775, -3.777, -5.252], [-6.295, -6.295, -5.432], [-3.776, -6.294, -5.253], [-6.295, -3.777, -5.431], [-1.259, -1.258, -5.431], [-3.776, -2.518, -4.405], [-3.776, -0.0, -4.404], [-3.777, -5.035, -4.404], [-3.777, -7.553, -4.404], [-6.294, -5.036, -4.502], [-1.259, -2.518, -4.502], [-5.036, -5.036, -3.561], [-5.036, -2.518, -3.561], [-2.518, -5.036, -3.561], [-2.518, -2.518, -3.561], [-2.518, 0.0, -3.561], [0.0, 0.0, -3.561], [-5.036, -3.777, -2.67], [-5.036, -1.259, -2.67], [-2.518, -3.777, -2.67], [-2.518, -1.259, -2.67], [-5.036, -6.294, -2.67], [-2.518, -6.294, -2.67], [-3.777, -6.294, -1.78], [-3.777, -3.777, -1.78], [-6.294, -6.294, -1.78], [-6.294, -3.777, -1.78], [-1.259, -1.259, -1.78], [-3.777, -1.259, -1.78], [-3.777, -5.036, -0.89], [-3.777, -2.518, -0.89], [-6.294, -5.036, -0.89], [-1.259, -2.518, -0.89], [-1.259, 0.0, -0.89], [-3.777, 0.0, -0.89], [-2.518, -7.553, 0.0], [-2.518, -5.036, 0.0], [-5.036, -7.553, 0.0], [-5.036, -5.036, 0.0], [-5.036, -2.518, 0.0], [-2.518, -2.518, 0.0], [-2.518, -6.294, 0.89], [-2.518, -3.777, 0.89], [-5.036, -6.294, 0.89], [-5.036, -3.777, 0.89], [-5.036, -1.259, 0.89], [-2.518, -1.259, 0.89], [-3.777, -1.259, 1.78], [-6.294, -6.294, 1.78], [-1.259, -1.259, 1.78], [-3.777, -6.294, 1.78], [-3.777, -3.777, 1.78], [-1.259, -3.777, 1.78], [-6.294, -7.553, 2.67], [-6.294, -5.036, 2.67], [-3.777, -7.553, 2.67], [-3.777, -5.036, 2.67], [-3.777, -2.518, 2.67], [-1.259, -2.518, 2.67], [-2.518, -2.518, 3.561], [-5.036, -7.553, 3.561], [-5.036, -2.518, 3.561], [-2.518, -7.553, 3.561], [-2.518, -5.036, 3.561], [-5.036, -5.036, 3.561], [-5.042, -1.258, 4.448], [-2.512, -3.776, 4.451], [-5.044, -3.776, 4.451], [-5.042, -6.294, 4.45], [-2.512, -6.294, 4.449], [-2.512, -1.259, 4.449], [-3.777, -6.294, 5.291], [-3.778, -3.777, 5.291], [-1.258, -1.259, 5.395], [-6.295, -3.778, 5.392], [-3.777, -1.258, 5.291], [-6.295, -6.295, 5.394], [-1.261, 0.0, 6.321], [-3.778, -5.037, 6.14], [-3.778, -2.516, 6.138], [-1.261, -2.52, 6.322], [-6.296, -7.553, 6.323], [-6.296, -5.035, 6.323], [-4.947, -7.555, 7.13], [-2.61, -2.516, 7.132], [-4.946, -2.518, 7.13], [-4.947, -5.036, 7.131], [0.09, -0.002, 7.131], [-2.61, -5.035, 7.131], [-2.967, -3.776, 7.942], [-2.966, -1.258, 7.944], [-2.968, -6.294, 7.94], [-4.59, -6.296, 7.938], [-4.59, -3.777, 7.943], [0.448, -1.261, 7.942], [-2.541, -3.779, 8.948], [-2.542, -6.295, 8.947], [-5.017, -6.298, 8.944], [-2.534, -1.258, 8.948], [-5.016, -3.779, 8.95], [-5.016, -1.263, 8.947], [-3.59, -0.236, 11.692], [-6.011, -5.222, 11.799], [-2.211, -2.545, 12.302], [-3.47, -7.338, 12.726], [-3.535, -4.793, 13.046], [-4.688, -1.923, 13.582], [-6.058, -4.042, 14.201], [-6.001, -6.635, 14.256], [-2.131, -1.221, 14.728], [-3.48, -5.947, 15.375], [-3.457, -3.377, 15.432], [-4.702, -0.52, 16.048], [-6.077, -5.224, 16.614], [-1.009, -2.652, 16.703], [-4.699, -7.344, 17.286], [-3.556, -4.532, 17.883], [-3.543, -1.935, 17.913], [-2.169, -6.656, 18.507], [-6.017, -3.788, 19.112], [-0.978, -1.21, 19.168], [-8.348, -12.282, -13.411], [-7.306, -9.465, -13.005], [-9.631, -14.442, -12.923], [-5.85, -11.506, -12.332], [-4.767, -8.691, -11.771], [-6.899, -13.74, -11.509], [-8.459, -11.074, -11.037], [-7.245, -8.743, -10.596], [-5.017, -12.591, -8.065], [-7.58, -12.586, -8.058], [-2.535, -7.554, -8.06], [-5.009, -7.556, -8.057], [-5.014, -10.075, -8.06], [-7.567, -10.072, -8.053], [-4.591, -12.59, -7.059], [-8.006, -15.107, -7.048], [-8.004, -12.587, -7.051], [-4.592, -15.105, -7.051], [-4.587, -10.075, -7.052], [-8.002, -10.07, -7.05], [-4.947, -11.334, -6.244], [-4.947, -13.846, -6.243], [-4.945, -8.816, -6.243], [-7.645, -13.848, -6.242], [-7.644, -11.328, -6.242], [-7.641, -8.812, -6.242], [-6.293, -8.814, -5.43], [-6.296, -11.33, -5.43], [-8.814, -13.849, -5.253], [-6.295, -13.848, -5.432], [-8.814, -11.329, -5.253], [-3.776, -8.814, -5.253], [-6.294, -10.072, -4.503], [-6.294, -7.553, -4.501], [-6.294, -12.59, -4.501], [-6.294, -15.106, -4.502], [-8.812, -12.589, -4.403], [-3.777, -10.072, -4.404], [-7.553, -12.589, -3.561], [-7.553, -10.071, -3.561], [-5.035, -12.589, -3.561], [-5.035, -10.071, -3.561], [-5.035, -7.553, -3.561], [-2.518, -7.553, -3.561], [-7.553, -11.33, -2.67], [-7.553, -8.812, -2.67], [-5.035, -11.33, -2.67], [-5.035, -8.812, -2.67], [-7.553, -13.848, -2.67], [-5.035, -13.848, -2.67], [-6.294, -13.848, -1.78], [-6.294, -11.33, -1.78], [-8.812, -13.848, -1.78], [-8.812, -11.33, -1.78], [-3.777, -8.812, -1.78], [-6.294, -8.812, -1.78], [-6.294, -12.589, -0.89], [-6.294, -10.071, -0.89], [-8.812, -12.589, -0.89], [-3.777, -10.071, -0.89], [-3.777, -7.553, -0.89], [-6.294, -7.553, -0.89], [-5.035, -15.106, 0.0], [-5.035, -12.589, 0.0], [-7.553, -15.106, 0.0], [-7.553, -12.589, 0.0], [-7.553, -10.071, 0.0], [-5.035, -10.071, 0.0], [-5.035, -13.848, 0.89], [-5.035, -11.33, 0.89], [-7.553, -13.848, 0.89], [-7.553, -11.33, 0.89], [-7.553, -8.812, 0.89], [-5.035, -8.812, 0.89], [-6.294, -8.812, 1.78], [-8.812, -13.848, 1.78], [-3.777, -8.812, 1.78], [-6.294, -13.848, 1.78], [-6.294, -11.33, 1.78], [-3.777, -11.33, 1.78], [-8.812, -15.106, 2.67], [-8.812, -12.589, 2.67], [-6.294, -15.106, 2.67], [-6.294, -12.589, 2.67], [-6.294, -10.071, 2.67], [-3.777, -10.071, 2.67], [-5.035, -10.071, 3.561], [-7.553, -15.106, 3.561], [-7.553, -10.071, 3.561], [-5.035, -15.106, 3.561], [-5.035, -12.589, 3.561], [-7.553, -12.589, 3.561], [-7.548, -8.813, 4.45], [-5.043, -11.33, 4.448], [-7.548, -11.331, 4.449], [-7.544, -13.847, 4.453], [-5.044, -13.847, 4.452], [-5.045, -8.813, 4.45], [-6.294, -13.848, 5.395], [-6.295, -11.33, 5.394], [-3.779, -8.811, 5.29], [-8.813, -11.329, 5.291], [-6.296, -8.811, 5.393], [-8.812, -13.847, 5.291], [-3.779, -7.551, 6.14], [-6.295, -12.59, 6.321], [-6.297, -10.07, 6.322], [-3.779, -10.071, 6.138], [-8.812, -15.108, 6.14], [-8.812, -12.586, 6.14], [-7.645, -15.106, 7.132], [-4.947, -10.07, 7.132], [-7.647, -10.073, 7.131], [-7.644, -12.59, 7.132], [-2.61, -7.553, 7.13], [-4.946, -12.586, 7.132], [-4.589, -11.327, 7.945], [-4.593, -8.812, 7.946], [-4.586, -13.847, 7.939], [-7.998, -13.848, 7.947], [-8.002, -11.331, 7.945], [-2.971, -8.813, 7.939], [-5.019, -11.328, 8.949], [-5.014, -13.846, 8.944], [-7.564, -13.848, 8.95], [-5.022, -8.808, 8.95], [-7.573, -11.331, 8.95], [-7.58, -8.81, 8.945], [-6.111, -7.792, 11.678], [-8.526, -12.772, 11.802], [-4.725, -10.098, 12.301], [-5.989, -14.888, 12.724], [-6.051, -12.344, 13.049], [-7.203, -9.477, 13.581], [-8.576, -11.594, 14.202], [-8.517, -14.186, 14.264], [-4.649, -8.775, 14.727], [-5.997, -13.5, 15.377], [-5.975, -10.93, 15.434], [-7.219, -8.072, 16.048], [-8.594, -12.776, 16.617], [-3.526, -10.204, 16.704], [-7.218, -14.898, 17.287], [-6.073, -12.083, 17.884], [-6.06, -9.488, 17.914], [-4.687, -14.21, 18.506], [-8.534, -11.34, 19.113], [-3.496, -8.762, 19.169]]}}], "notes_on_the_results": {"notes": ["at hole barriers under 0.59 eV the Fermi level is inside r²SCAN's own valence band, whose holes may hold the barrier up", "the search could add or remove atoms at the chemical potentials given, as if from a reservoir, and the interface energy includes what that gained; had the two crystals been their only source, with pure elements left over, the same cells would give 1.64 J/m², or less if those elements reacted in turn"]}, "run_times": ["structure search with the learned potential PET-MAD (148 atoms): 1,248 s on 16 vCPUs (AMD EPYC).", "r²SCAN relaxation in our DFT code (148 atoms): 162 s on 16 vCPUs (Intel Xeon).", "relaxation with the learned potential PET-MAD (296 atoms): 223 s on 16 vCPUs (Intel Xeon).", "r²SCAN relaxation in our DFT code (296 atoms): 817 s on 16 vCPUs (Intel Xeon).", "r²SCAN single point in our DFT code (296 atoms): 348 s on 16 vCPUs (Intel Xeon)."]}